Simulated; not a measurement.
{"formula": "Y6Ir5Ga7", "space_group": "P6_3/mcm", "property": "electric field gradients and quadrupole couplings", "method": {"name": "r²SCAN", "program": "dft", "known_error": "These runs use's own PAW data, which differ from the ground state's."}, "notes": ["The gradients are for atoms at rest. Vzz is the tensor's principal value of largest size. A coupling is the size of eQVzz/h, for the isotope's tabulated quadrupole moment Q (Stone, IAEA, INDC(NDS)-0833, 2021). A site's number counts its element's sites in the structure's order.", "Spin–orbit coupling is left out, which can move the gradients at and beside Ir. In our tests it moved some heavy elements' by next to nothing, and Bi's in Bi₂Se₃ by over half."], "caution": "Some of these results are doubtful; see the notes after them.", "structure": {"cell": {"a": 9.418, "c": 8.498}, "sites": [["Y", "12k", 0.3272, 0, 0.0556], ["Ir", "4d", "1/3", "2/3", 0], ["Ir", "6g", 0.8284, 0, 0.25], ["Ga", "2b", 0, 0, 0], ["Ga", "12j", 0.1676, 0.6707, 0.25]], "relaxed_in": "r²SCAN", "starting_structure": "a guess, made by putting other elements into another crystal's structure, and relaxing or resizing it with learned potentials"}, "values": {"sites": {"Y": {"Vzz_1e21_V_per_m2": 3.5, "asymmetry": 0.63}, "Ir1": {"Vzz_1e21_V_per_m2": 2.23, "asymmetry": 0.0, "Vzz_axis": "along c", "isotope": "191Ir", "quadrupole_coupling_size_MHz": 44.0, "highest_NQR_line_MHz": 22.0}, "Ir2": {"Vzz_1e21_V_per_m2": 13.0, "asymmetry": 0.09, "Vzz_axis": "along c", "isotope": "191Ir", "quadrupole_coupling_size_MHz": 256, "highest_NQR_line_MHz": 128}, "Ga1": {"Vzz_1e21_V_per_m2": -0.99, "asymmetry": 0.0, "isotope": "69Ga", "quadrupole_coupling_size_MHz": 4.09, "highest_NQR_line_MHz": 2.04}, "Ga2": {"Vzz_1e21_V_per_m2": 7.95, "asymmetry": 0.46, "isotope": "69Ga", "quadrupole_coupling_size_MHz": 32.9, "highest_NQR_line_MHz": 17.0}}}, "ground_state": {"method": "r²SCAN", "program": "dft", "energy_above_hull_meV_per_atom": 0, "magnetic_order": "none"}, "notes_on_the_results": {"notes": ["At Ir1, a coarser mesh of k-points changes the gradient by 8%.", "By Löwdin's projections in the DFT code, Ir1's d orbitals hold 8.03 electrons, and dxy + dx²−y² − (dxz + dyz)/2 − dz² is +0.07, with z along the axis of Vzz; Ir2's d orbitals hold 8.03 electrons, and dxy + dx²−y² − (dxz + dyz)/2 − dz² is −0.11, with z along the axis of Vzz. These counts move charge from anions to cations, so they compare only between sites with like neighbours, and to about 0.03 electron. A positive imbalance makes Vzz more positive, but uneven p orbitals, which aren't counted, often outweigh it.", "The gradient at Ir1 and Ir2 is less sure than the known error says.", "At Y, Ga1 and Ga2, a coarser mesh of k-points may change the gradient by up to a quarter, or by 0.04 × 10²¹ V/m² where it is small."]}, "run_times": {"this_property": ["r²SCAN single point with electric field gradients (36 atoms, 6×6×6 k-mesh): 87 s on 4 vCPUs (Intel Xeon).", "r²SCAN single point with electric field gradients on a coarser k-mesh as a check (36 atoms, 5×5×5 k-mesh): 2.5 min on 4 vCPUs (Intel Xeon).", "r²SCAN single point (36 atoms, 162 k-points): 84 s on 16 vCPUs (Intel Xeon).", "Together these used 38 vCPU-minutes."]}}